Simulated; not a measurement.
{"formula": "MgPtSi", "space_group": "Pnma", "property": "band gap", "method": {"name": "HSE06, without phonons or spin–orbit coupling", "program": "dft", "known_error": "In our tests HSE06 closed several narrow gaps, of up to 0.3 eV, and an optical one of 0.75 eV. A zero can also be false where the real crystal has a lower symmetry."}, "notes": ["The remaining notes are on the crystal's structure and ground state.", "A crystal with this formula and space group has been made, but this one began from another, predicted structure, and needn't have the same arrangement of atoms."], "values": {"band_gap_eV": 0.0, "band_gap_with_spin_orbit_eV": null}, "measured": ["Measured on MgPtSi (phase not stated): band gap 0 eV (a metal, no gap)."], "structure": {"cell": {"a": 6.422, "b": 4.005, "c": 7.459}, "sites": [["Mg", "4c", 0.0275, 0.25, 0.167], ["Pt", "4c", 0.2868, 0.25, 0.8648], ["Si", "4c", 0.1573, 0.25, 0.5554]], "relaxed_in": "r²SCAN", "starting_structure": "a calculated one from the Alexandria database"}, "ground_state": {"method": "r²SCAN", "program": "dft", "energy_above_hull_meV_per_atom": 5, "band_gap_eV": 0.0, "band_gap_with_spin_orbit_eV": 0.0, "magnetic_order": "none"}, "notes_on_the_results": {"notes": ["HSE06 with spin–orbit coupling wasn't run, since so plain a metal would have no gap with it either."]}, "run_times": {"this_property": ["HSE06 single point with band energies (12 atoms, 108 k-points, bands at 8 k-points): 34 s on 16 vCPUs (AMD EPYC)."]}}